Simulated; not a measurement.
{"material": "amorphous SiO₂/largely crystalline HfO₂ with an oxide layer of 75% Gd and 25% Ra", "family": "dipole layers between amorphous silica and largely crystalline hafnia", "design": {"dopant": "Gd", "codopant": "Ra", "share": 25}, "added_cations_1e14_per_cm2": {"Gd": 5.44, "Ra": 1.81}, "method": "Learned potentials made this structure. NEP89 quenched the two films, and PET-MAD relaxed them, and then, with every mass set to 25 u, melted the middle of the stack at 5000 K, held it at 3200 K for 4.5 ps, cooled it to 1400 K in 9 ps and then to 100 K, and relaxed it. r²SCAN in VASP at 420 eV (PAW, Γ point, dipole correction) then relaxed it for up to 12 steps, towards 0.12 eV/Å. Atoms tagged 0 stayed where the potentials put them, and those tagged 2 moved as one body. A threshold shift is the vacuum step of a blank, which is the same stack with a layer of HfO₂, less this stack's. The learned potential is poor for open 4f shells, so it melted Y in place of Gd, and only the DFT relaxation tells the two apart. There Gd is trivalent, with its 4f electrons held in the core, so their levels are left out of the gap. Our DFT code has no PAW file of Eu, Gd or Yb with 4f in the core, so VASP calculated these cells. The undoped ones are our DFT code's.", "check_against_measurements": "This method missed its check: for six elements, differences between mean shifts were 0.32 V off, where 0.25 was allowed and predicting no change gives 0.44. That supports a large change's direction, and not its size. The other quantities are unchecked. Measured with Gd alone, in other stacks: about −0.35 V from a cap of unknown dose, though +0.11 V without the gate's silicon overlayer (Caraveo-Frescas et al., Applied Physics Letters, 2012). No measured shift was compared for Ra.", "limits": "There is no silicon channel, gate metal or fixed charge, and the layer was put at the interface by hand. The potentials have no explicit long-range electrostatics. PET-MAD's energies favour large dipoles more than r²SCAN's do, so it probably exaggerates differences between layers. The slab's free faces can set its gap. The melt's height is fixed by an assumed volume for each oxide, which the added thickness mostly repeats.", "note": "This is one small glass. Its step scatters from glass to glass by 0.6 to 1.2 V, depending on the layer, so only the mean of many is a prediction. A state's shares are of its weight inside VASP's PAW spheres, and another division would give other shares.", "zero_of_the_shifts": "The blank only adds HfO₂ to HfO₂, which should shift nothing, yet its vacuum step lies 0.26 ± 0.05 V from that of the stack with no layer, for an unknown cause. So the zero of these shifts is unsure by about that much, and those from the blank were mostly more negative than the measured ones.", "threshold_shift_of_all_cells_V": {"mean": -0.665, "standard_error": 0.073, "cells": 128, "mean_from_the_stack_with_no_layer": -0.4}, "r2SCAN": {"vacuum_step_hafnia_less_silica_eV": -1.143, "slab_gap_eV": 4.205, "highest_filled_state_shares": {"Si": 0.01, "O": 0.93, "Hf": 0.01, "Gd": 0.05, "Ra": 0.0}, "lowest_empty_state_shares": {"Si": 0.01, "O": 0.15, "Hf": 0.84, "Gd": 0.0, "Ra": 0.0}, "threshold_shift_V": -0.253, "largest_force_left_eV_per_angstrom": 0.078, "dopants": {"Gd": {"effective_coordination_number": 5.19, "oxygen_bond_angstrom": 2.28, "share_of_its_oxygens_on_Si": 0.71, "share_of_its_oxygens_on_Hf": 0.33}, "Ra": {"effective_coordination_number": 7.75, "oxygen_bond_angstrom": 2.912, "share_of_its_oxygens_on_Si": 0.44, "share_of_its_oxygens_on_Hf": 0.72}}, "Si_O_Si_bridges": 38, "oxygens_on_one_Si": 19, "O_O_bonds": 0}, "structure_from_the_learned_potentials": {"cell_angstrom": [10.5, 10.5, 29.0], "elements": "Si O O Si O O O O O O O O O O Si O O O O Si O Si O Si O O O Si O O Si O Si Si O O O O O Si O O Si Si Si Si Si O O O O O O Si Si O O O Si Si Si Si O O O O O O Si Si O O O O Hf O O Hf Hf O O Hf O O O O O Hf Hf O O Hf Hf O O Hf O O O O O Hf O O O Hf Hf Hf O O Hf O O O Hf O O O O O O O O Hf O Hf Hf Hf Hf O O O O O O O O Hf Hf Hf Hf O O O O O O O O Gd Gd Gd Ra Gd Gd O O O Ra Gd O O O", "tags": "1001111100110100100000001010110110011001000101000001100100111100111110012212212222211111122211212111212122211212122211221122112121112212122211111111111111111111111", "positions_angstrom": [[4.883, 5.922, 9.456], [6.033, 1.217, 6.087], [3.886, 8.082, 8.403], [8.953, 6.887, 15.051], [1.153, 2.811, 11.617], [9.602, 7.843, 10.69], [10.225, 0.703, 9.454], [4.775, 6.403, 16.552], [4.447, 2.524, 7.814], [1.002, 2.716, 5.05], [3.634, 2.755, 12.179], [6.079, 2.746, 14.322], [8.086, 0.843, 7.773], [1.489, 7.816, 9.538], [3.244, 1.565, 8.343], [6.092, 9.52, 7.619], [7.638, 5.984, 14.736], [9.304, 9.105, 7.822], [6.905, 5.936, 5.816], [1.547, 9.244, 5.654], [5.449, 5.414, 8.066], [9.769, 4.477, 8.283], [0.288, 3.91, 7.183], [2.596, 6.413, 5.777], [6.033, 0.908, 12.375], [10.462, 9.365, 5.375], [8.079, 9.893, 9.942], [6.982, 0.121, 6.789], [1.127, 8.723, 13.023], [5.987, 6.785, 10.199], [2.14, 1.703, 5.665], [7.215, 0.44, 14.599], [0.96, 7.093, 13.085], [4.805, 9.402, 8.59], [7.857, 9.764, 5.721], [9.193, 3.43, 9.337], [0.954, 6.334, 11.62], [8.753, 5.523, 7.593], [1.642, 5.239, 5.179], [2.519, 1.92, 11.408], [5.622, 3.816, 5.914], [9.032, 7.354, 5.758], [8.516, 5.862, 6.029], [6.967, 1.633, 13.438], [4.952, 2.414, 6.263], [8.672, 9.097, 11.22], [9.152, 8.893, 6.187], [4.192, 6.049, 5.758], [2.104, 0.169, 5.113], [2.278, 7.878, 5.072], [9.487, 4.816, 5.168], [2.822, 1.894, 9.82], [7.295, 8.433, 11.834], [5.515, 5.344, 6.43], [2.284, 7.912, 8.154], [5.253, 9.262, 10.161], [2.138, 6.531, 7.332], [2.01, 1.713, 7.301], [9.043, 10.434, 8.74], [1.892, 10.168, 13.226], [0.312, 6.887, 10.19], [4.62, 3.2, 15.011], [3.814, 0.082, 8.181], [1.738, 9.137, 7.258], [0.063, 5.612, 9.272], [8.406, 2.226, 13.005], [3.713, 5.368, 10.302], [2.424, 0.323, 11.849], [5.854, 8.111, 11.164], [0.465, 4.179, 5.593], [3.65, 2.209, 5.316], [4.951, 7.859, 12.486], [7.306, 10.132, 23.883], [2.059, 3.121, 23.901], [10.265, 10.149, 17.986], [2.059, 10.125, 23.888], [4.502, 6.618, 23.95], [7.608, 8.463, 19.768], [5.931, 3.121, 22.409], [9.746, 3.125, 23.947], [7.306, 3.128, 23.877], [0.686, 10.126, 22.417], [9.748, 6.628, 23.94], [4.264, 1.542, 19.144], [1.034, 0.778, 14.034], [8.72, 10.366, 19.618], [6.21, 10.048, 20.318], [4.71, 3.423, 18.54], [10.128, 6.767, 18.316], [2.058, 6.628, 23.899], [4.502, 3.116, 23.944], [0.688, 3.127, 22.426], [4.751, 10.093, 18.706], [5.773, 8.58, 15.178], [10.071, 4.876, 22.131], [7.55, 4.746, 19.873], [2.095, 8.373, 21.937], [0.827, 10.192, 20.157], [0.746, 9.762, 16.093], [6.43, 4.937, 18.26], [7.343, 8.375, 21.932], [2.067, 8.536, 19.898], [10.069, 8.377, 22.125], [8.729, 6.436, 19.696], [2.098, 4.878, 21.944], [8.601, 8.376, 23.514], [3.35, 1.368, 23.522], [7.412, 1.338, 19.708], [1.381, 0.987, 17.89], [7.344, 4.883, 21.928], [2.223, 1.443, 19.71], [4.502, 10.118, 23.947], [0.919, 5.293, 18.056], [9.748, 10.126, 23.94], [8.598, 1.376, 23.511], [7.342, 1.376, 21.925], [3.304, 10.126, 20.111], [8.413, 3.07, 19.179], [10.07, 1.379, 22.127], [4.815, 1.369, 22.126], [8.832, 8.477, 18.043], [6.263, 6.728, 20.266], [4.82, 4.872, 22.134], [3.35, 8.368, 23.523], [6.054, 3.18, 20.241], [5.141, 6.646, 18.459], [8.598, 4.876, 23.514], [2.308, 0.62, 15.99], [5.932, 10.122, 22.414], [0.989, 3.066, 20.357], [9.034, 0.545, 16.691], [6.462, 0.773, 18.02], [2.094, 1.38, 21.937], [4.818, 8.37, 22.132], [8.674, 8.474, 15.15], [7.308, 6.627, 23.893], [1.051, 6.67, 20.267], [0.689, 6.626, 22.422], [5.937, 6.622, 22.42], [3.354, 4.869, 23.527], [1.907, 4.752, 19.675], [5.119, 3.407, 16.576], [3.73, 10.161, 16.952], [3.664, 8.015, 18.767], [10.106, 6.72, 13.888], [9.348, 10.105, 12.256], [6.214, 8.488, 18.251], [0.896, 8.342, 18.236], [3.091, 9.86, 14.298], [9.658, 2.105, 10.987], [2.81, 4.682, 12.306], [5.203, 9.853, 13.592], [8.02, 3.528, 16.268], [9.555, 10.395, 14.471], [5.565, 6.536, 14.54], [4.259, 4.599, 14.222], [3.901, 5.245, 19.288], [2.711, 3.217, 18.594], [2.455, 7.492, 16.144], [7.225, 9.608, 16.5], [3.416, 2.121, 15.142], [9.544, 6.26, 16.442], [2.236, 6.37, 13.735]]}, "structure_after_r2SCAN": {"cell_angstrom": [10.5, 10.5, 29.0], "elements": "Si O O Si O O O O O O O O O O Si O O O O Si O Si O Si O O O Si O O Si O Si Si O O O O O Si O O Si Si Si Si Si O O O O O O Si Si O O O Si Si Si Si O O O O O O Si Si O O O O Hf O O Hf Hf O O Hf O O O O O Hf Hf O O Hf Hf O O Hf O O O O O Hf O O O Hf Hf Hf O O Hf O O O Hf O O O O O O O O Hf O Hf Hf Hf Hf O O O O O O O O Hf Hf Hf Hf O O O O O O O O Gd Gd Gd Ra Gd Gd O O O Ra Gd O O O", "tags": "1001111100110100100000001010110110011001000101000001100100111100111110012212212222211111122211212111212122211212122211221122112121112212122211111111111111111111111", "positions_angstrom": [[4.907, 5.958, 9.443], [6.033, 1.217, 6.087], [3.886, 8.082, 8.403], [8.992, 7.076, 14.974], [1.212, 2.828, 11.598], [9.587, 7.863, 10.672], [10.245, 0.689, 9.434], [4.814, 6.635, 16.474], [4.447, 2.524, 7.814], [1.002, 2.716, 5.05], [3.703, 2.797, 12.169], [6.154, 2.936, 14.2], [8.086, 0.843, 7.773], [1.474, 7.838, 9.524], [3.244, 1.565, 8.343], [6.092, 9.52, 7.619], [7.694, 6.15, 14.678], [9.304, 9.105, 7.822], [6.905, 5.936, 5.816], [1.547, 9.244, 5.654], [5.449, 5.414, 8.066], [9.769, 4.477, 8.283], [0.288, 3.91, 7.183], [2.596, 6.413, 5.777], [6.243, 1.12, 12.206], [10.462, 9.365, 5.375], [8.066, 9.894, 9.91], [6.982, 0.121, 6.789], [1.188, 8.817, 12.95], [6.032, 6.817, 10.161], [2.14, 1.703, 5.665], [7.17, 0.594, 14.522], [0.998, 7.188, 13.039], [4.805, 9.402, 8.59], [7.857, 9.764, 5.721], [9.201, 3.425, 9.331], [0.972, 6.392, 11.594], [8.753, 5.523, 7.593], [1.642, 5.239, 5.179], [2.594, 1.965, 11.393], [5.622, 3.816, 5.914], [9.032, 7.354, 5.758], [8.516, 5.862, 6.029], [7.057, 1.805, 13.385], [4.952, 2.414, 6.263], [8.675, 9.127, 11.194], [9.152, 8.893, 6.187], [4.192, 6.049, 5.758], [2.104, 0.169, 5.113], [2.278, 7.878, 5.072], [9.487, 4.816, 5.168], [2.851, 1.946, 9.805], [7.294, 8.48, 11.834], [5.515, 5.344, 6.43], [2.284, 7.912, 8.154], [5.265, 9.295, 10.155], [2.138, 6.531, 7.332], [2.01, 1.713, 7.301], [9.047, 10.439, 8.73], [1.965, 10.244, 13.16], [0.3, 6.906, 10.175], [4.697, 3.358, 14.894], [3.814, 0.082, 8.181], [1.738, 9.137, 7.258], [0.053, 5.626, 9.265], [8.585, 2.307, 13.155], [3.721, 5.444, 10.285], [2.57, 0.349, 11.786], [5.872, 8.13, 11.132], [0.465, 4.179, 5.593], [3.65, 2.209, 5.316], [4.932, 7.909, 12.421], [7.378, 10.413, 23.715], [2.131, 3.402, 23.732], [10.32, 10.415, 17.869], [2.131, 10.406, 23.72], [4.574, 6.899, 23.781], [7.665, 8.721, 19.63], [6.003, 3.402, 22.241], [9.818, 3.406, 23.778], [7.378, 3.409, 23.708], [0.758, 10.407, 22.248], [9.82, 6.909, 23.772], [4.311, 1.819, 19.03], [1.125, 0.922, 13.883], [8.759, 10.627, 19.478], [6.27, 10.323, 20.179], [4.777, 3.682, 18.397], [10.207, 7.038, 18.206], [2.13, 6.909, 23.731], [4.574, 3.397, 23.776], [0.76, 3.408, 22.257], [4.805, 10.378, 18.598], [5.809, 8.766, 15.021], [10.143, 5.156, 21.963], [7.602, 4.996, 19.715], [2.167, 8.654, 21.769], [0.879, 10.484, 20.008], [0.775, 10.018, 15.992], [6.458, 5.18, 18.137], [7.415, 8.656, 21.764], [2.122, 8.813, 19.745], [10.141, 8.658, 21.957], [8.783, 6.658, 19.536], [2.17, 5.159, 21.776], [8.673, 8.657, 23.346], [3.422, 1.649, 23.354], [7.476, 1.61, 19.57], [1.432, 1.262, 17.734], [7.416, 5.164, 21.759], [2.272, 1.73, 19.544], [4.574, 10.399, 23.779], [1.097, 5.657, 17.905], [9.82, 10.407, 23.771], [8.67, 1.657, 23.342], [7.414, 1.657, 21.757], [3.333, 10.414, 19.951], [8.48, 3.324, 19.051], [10.142, 1.66, 21.958], [4.887, 1.65, 21.957], [8.904, 8.734, 17.947], [6.334, 6.99, 20.132], [4.892, 5.153, 21.966], [3.422, 8.649, 23.354], [6.123, 3.436, 20.1], [5.19, 6.898, 18.352], [8.67, 5.156, 23.346], [2.379, 0.805, 15.882], [6.004, 10.403, 22.246], [1.064, 3.354, 20.197], [9.074, 0.815, 16.59], [6.498, 1.07, 17.908], [2.166, 1.662, 21.769], [4.89, 8.65, 21.963], [8.722, 8.669, 15.045], [7.38, 6.908, 23.725], [1.096, 6.947, 20.131], [0.761, 6.907, 22.254], [6.009, 6.903, 22.251], [3.426, 5.15, 23.359], [2.007, 5.03, 19.517], [5.185, 3.61, 16.447], [3.79, 10.393, 16.87], [3.724, 8.244, 18.705], [10.115, 6.874, 13.796], [9.363, 10.177, 12.179], [6.254, 8.742, 18.155], [0.946, 8.631, 18.121], [3.147, 9.97, 14.254], [9.702, 2.103, 11.001], [2.842, 4.763, 12.28], [5.258, 10.026, 13.402], [8.098, 3.635, 16.173], [9.595, 10.649, 14.388], [5.607, 6.681, 14.443], [4.3, 4.73, 14.101], [3.986, 5.479, 19.19], [2.777, 3.492, 18.432], [2.473, 7.716, 16.06], [7.246, 9.807, 16.382], [3.509, 2.261, 15.032], [9.607, 6.501, 16.374], [2.251, 6.471, 13.723]]}, "run_times": ["melt and quench of 2 cells with the learned potential PET-MAD, 64 runs (163 atoms): 2,218 to 5,334 s each on 4 vCPUs (AMD EPYC, Intel Xeon).", "r²SCAN relaxation in VASP, 128 runs (163 atoms): 1,166 to 4,806 s each on 16 vCPUs (AMD EPYC, Intel Xeon).", "HSE06 single point in VASP, 4 runs (163 atoms): 1,309 to 2,585 s each on 16 vCPUs (AMD EPYC, Intel Xeon)."]}